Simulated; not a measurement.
{"formula": "AgHgUBr6", "space_group": "P-31c", "property": "Bader charges", "method": {"name": "r²SCAN+rVV10, with Bader's analysis of the density", "program": "our DFT code", "known_error": "In our tests on over 100 crystals, our DFT code's and VASP's mean charges of an element differed by 0.01 e in the median, and by about 0.3 e at most, in perchlorates, where our DFT code's match a calculation with all the electrons."}, "notes": ["A Bader charge is not an oxidation state: in a salt it's usually smaller, and in an alloy it also counts how the atoms share the space.", "Our own script averages the atoms' charges, and gives any maximum of the density on a bond between two like atoms of a non-metal or metalloid to those atoms.", "The values leave out spin–orbit coupling.", "The remaining notes are on the crystal's structure and ground state.", "A partly filled 5f shell has several states in r²SCAN, and a calculation can end in one that is up to 0.1 eV per atom above the lowest, with another gap and another ranking of the magnetic orders.", "The ground state's moments on uranium are the spins alone, without the orbital moments that spin–orbit coupling brings. The real moments on uranium, and their order, may be quite different, or they may vanish.", "r²SCAN puts the filled 5f levels of uranium too high and the empty ones too low, so the real gap may be much wider than r²SCAN's, as it was by 1.5 to 2 eV in our tests of three dioxides.", "r²SCAN+rVV10 can choose the wrong magnetic order, or give one to a crystal that really has none."], "caution": "The crystal's structure or ground state is in some doubt; see the notes after the results.", "values": {"mean_charges_e": {"Ag": 0.53, "Hg": 0.71, "U": 2.08, "Br": -0.55}, "mean_basin_volumes_Å3": {"Ag": 19.4, "Hg": 22.7, "U": 21.8, "Br": 35.4}}, "structure": {"cell": {"a": 7.004, "c": 13.062}, "sites": [["Ag", "2c", "1/3", "2/3", 0.25], ["Hg", "2b", 0, 0, 0], ["U", "2d", "2/3", "1/3", 0.25], ["Br", "12i", -0.0048, 0.3368, 0.622]], "relaxed_in": "r²SCAN+rVV10", "starting_structure": "a calculated one from the Alexandria database"}, "ground_state": {"method": "r²SCAN+rVV10", "program": "our DFT code", "energy_above_hull_meV_per_atom": 98, "magnetic_order": "antiferromagnetic"}, "notes_on_the_results": {"notes": ["The remaining notes are on the crystal's structure and ground state.", "The crystal's relaxation moved far from the starting structure.", "The crystal's strongest bonds, judged by their lengths, formed layers before its relaxation, and now form a three-dimensional network."]}, "run_times": {"this_property": ["Our DFT code, r²SCAN+rVV10 single point with Bader charges (36 atoms, 128 k-points, spin-polarised): 31 min on 16 vCPUs (Intel Xeon)."]}}